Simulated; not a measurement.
{"formula": "NbZn7", "space_group": "Fm-3m", "property": "Bader charges", "method": {"name": "r²SCAN, with Bader's analysis of the density", "program": "our DFT code", "known_error": "In our tests on over 100 crystals, our DFT code's and VASP's mean charges of an element differed by 0.01 e in the median, and by about 0.3 e at most, in perchlorates, where our DFT code's match a calculation with all the electrons."}, "notes": ["Sites are numbered by element in the order of the structure's list, and are given only where an element's atoms differ by 0.05 e or more.", "A Bader charge is not an oxidation state: in a salt it's usually smaller, and in an alloy it also counts how the atoms share the space.", "Our own script averages the atoms' charges, and gives any maximum of the density on a bond between two like atoms of a non-metal or metalloid to those atoms.", "Electrons between the atoms, as in an electride, count as an atom's unless the density has a maximum there."], "structure": {"cell": {"a": 7.808}, "sites": [["Nb", "4a", 0, 0, 0], ["Zn", "4b", 0.5, 0.5, 0.5], ["Zn", "24d", 0, 0.25, 0.25]], "relaxed_in": "r²SCAN", "starting_structure": "a calculated one from the Alexandria database"}, "values": {"mean_charges_e": {"Nb": 0.71, "Zn": -0.1}, "charges_of_unlike_sites_e": {"Zn1": 0.25, "Zn2": -0.16}, "mean_basin_volumes_Å3": {"Nb": 15.9, "Zn": 14.7}}, "ground_state": {"method": "r²SCAN", "program": "our DFT code", "energy_above_hull_meV_per_atom": 63, "magnetic_order": "none"}, "run_times": {"this_property": ["Our DFT code, r²SCAN single point with Bader charges (8 atoms, 9×9×9 k-mesh): 15 s on 4 vCPUs (AMD EPYC)."]}}